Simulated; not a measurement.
{"formula": "LiTl4F5", "space_group": "I4/m", "property": "relaxed structure and formation energy", "method": {"name": "r²SCAN", "program": "our DFT code", "known_error": "On oxides and halides in our tests, it missed measured formation enthalpies by 0.07 eV per atom and volumes by 1% on average. Its competing phases and elements may have used any of our builds. Put on one zero, their energies agreed within 0.13 meV per atom in nine of ten, but about one magnetic run in fifty ended in another state."}, "notes": ["A learned potential took the relaxation's first steps, and DFT finished it. No distortion of lower symmetry was looked for, except any that an order of spins or orbitals brings, so the crystal may be unstable against one.", "The values with spin–orbit coupling rest on a further run, with no atom moved. All the others leave it out. In our tests on six compounds, our DFT code and VASP differed by 0.01 eV per atom on average in the coupling's effect on the formation energy.", "The hull is built from a list of measured and predicted phases of these elements, in the same method. Most of those were relaxed by a learned potential and then loosely by DFT, which in a few left the potential's cell as it was.", "Without spin–orbit coupling, which lowers free atoms of Tl, Pb, Bi and Po, the cohesive energy is too high.", "A label such as F1 counts that element's sites, in the structure's order.", "The formation energy is relative to bcc Li, hcp Tl and F₂ molecules.", "Our list of phases has no other structure of this formula, so none was compared.", "Without spin–orbit coupling, the gap in r²SCAN of a halide of Tl or Pb is typically about 10% too narrow.", "With spin–orbit coupling a gap in r²SCAN is usually too narrow, so it needn't be nearer the real one than the gap without."], "structure": {"cell": {"a": 9.671, "c": 3.894}, "sites": [["Li", "2a", 0, 0, 0], ["Tl", "8h", 0.2304, 0.4394, 0], ["F", "2b", 0, 0, 0.5], ["F", "8h", 0.1381, 0.1668, 0]], "relaxed_in": "r²SCAN", "before_relaxation": {"source": "a calculated one from the Alexandria database", "space_group": "I4/m", "cell": {"a": 9.944, "c": 3.983}, "sites": [["Li", "2a", 0, 0, 0], ["Tl", "8h", 0.234, 0.4349, 0], ["F", "2b", 0, 0, 0.5], ["F", "8h", 0.1372, 0.1685, 0]]}}, "values": {"formation_energy_eV_per_atom": -2.13, "energy_above_hull_meV_per_atom": 11, "cohesive_energy_eV_per_atom": 3.56, "band_gap_eV": 2.85, "gap_is_direct": true, "least_direct_gap_eV": 2.85, "density_g_per_cm3": 8.38, "volume_Å3_per_atom": 18.21, "magnetic_order": "none", "formation_energy_with_spin_orbit_eV_per_atom": -2.06, "band_gap_with_spin_orbit_eV": 2.73, "least_direct_gap_with_spin_orbit_eV": 2.73, "dimensions_of_bonding": 3, "is_polar": false, "nearest_neighbours_Å": {"Li–F": 1.95, "Tl–F": 2.54}, "neighbours": {"Li": "6 F (2 at 1.95 and 4 at 2.09 Å) [LiF₆ octahedron]", "Tl": "6 F at 2.54 to 2.91 Å", "F1": "2 Li at 1.95 Å (180° apart) and 4 Tl at 2.67 Å", "F2": "1 Li at 2.09 Å and 5 Tl (2 at 2.54, 1 at 2.78 and 2 at 2.91 Å)"}, "shortest_distances_of_other_pairs_Å": {"Li–Tl": 3.31, "Tl–Tl": 3.78, "Li–Li": 3.89}, "lowest_mixture_of_other_formulas": [{"formula": "TlF", "space_group": "Pbcm", "share_of_atoms": 0.8, "formation_energy_eV_per_atom": -1.882, "structure_is_from": "the Materials Project"}, {"formula": "LiF", "space_group": "Fm-3m", "share_of_atoms": 0.2, "formation_energy_eV_per_atom": -3.171, "structure_is_from": "the Materials Project"}], "energy_above_that_mixture_meV_per_atom": 11}, "notes_on_the_results": {"notes": ["Through its 6 F, Li shares faces with 8 Tl, and corners with 2 Li (Li–F–Li 180°) and 4 Tl. Through its 6 F, Tl shares faces with 2 Li and 2 Tl, edges with 4 Tl, and corners with 1 Li and 9 Tl (Tl–F–Tl 84 to 180°).", "The relaxed crystal is itself among the listed phases, one from Alexandria.", "No moments survive from a start with parallel spins.", "The band gap is direct, at Γ."]}, "run_times": {"relaxation_and_ground_state": ["The learned potential PET-MAD, first guess at the structure, which DFT may not use (10 atoms): 12 s on 4 vCPUs (AMD EPYC).", "Our DFT code, r²SCAN single point, 2 runs (10 atoms): 6 s (45 k-points) and 9 s (48 k-points, spin-polarised) on 4 vCPUs (Intel Xeon).", "Our DFT code, r²SCAN relaxation (10 atoms, 48 k-points, 7 steps): 10 s on 4 vCPUs (Intel Xeon).", "Our DFT code, r²SCAN relaxation (10 atoms, 320 k-points, 2 steps): 11 s on 16 vCPUs (Intel Xeon).", "Our DFT code, r²SCAN single point with band energies, 2 runs (10 atoms, 48 k-points): 6 s (bands at 3 k-points) and 18 s (bands at 67 k-points) on 4 vCPUs (Intel Xeon).", "Our DFT code, r²SCAN+SOC single point with band energies (10 atoms, 45 k-points, bands at 8 k-points): 13 s on 4 vCPUs (Intel Xeon).", "Our DFT code, r²SCAN+SOC single point with band energies (10 atoms, 45 k-points, with a search for the band edges over many further k-points): 6 s on 16 vCPUs (Intel Xeon).", "Together these used 9.5 vCPU-minutes."]}}